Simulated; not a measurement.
{"formula": "SrNiGa", "space_group": "P4/nmm", "property": "optical response and colour of a metal", "method": {"name": "r²SCAN", "program": "dft", "known_error": "In our tests on 21 metals, its reflectance near 633 nm missed the measured one by 4 percentage points in the median, but by 19 to 28 in copper, TiN and AuAl₂, and in an earlier test by 38 in VN."}, "notes": ["The spectrum is that of independent particles, without local fields or spin–orbit coupling. The free electrons' damping isn't calculated, but taken as 0.1 eV. The transitions between bands are smeared by 0.1 eV, and their lifetimes, which would smooth peaks and dips, are left out.", "A reflectance is a flat surface's at normal incidence, and the colour is that of its mirror reflection in daylight. They and ε are means over polarisations. The film is free-standing and has that mean ε, and the sunlight is AM1.5G. The sphere is far smaller than the wavelength, and a value for a range is a mean over photon energy.", "The lowest plasmon is taken as the first energy at which ε₁ rises through zero with an ε₂ under 2, or under 5 if that zero is sharp. The strongest peak of energy loss can lie far higher. Over 8 eV ε₁ often grazes zero, so the plasmon can be many eV wide, and another zero could have counted. Its energy hasn't been tested against measurement."], "values": {"unscreened_plasma_energy_of_free_electrons_eV": 3.85, "least_unscreened_plasma_energy_over_polarisations_eV": 2.87, "polarisation_of_plasmon_and_onset": "across c", "lowest_plasmon_eV": 11.48, "interband_onset_eV": null, "reflectance_percent": {"450 nm": 47, "550 nm": 49, "633 nm": 50, "650 nm": 50}, "permittivity_at_633_nm": {"ε1": -2.9, "ε2": 10}, "interband_ε2": {"0.5 eV": 41, "0.75 eV": 27, "1 eV": 38, "1.25 eV": 18, "1.5 eV": 14, "2 eV": 10, "3 eV": 5.7, "5 eV": 3.3}, "plasmonic_quality_−ε1/ε2_at_633_nm": 0.27, "colour_CIELAB": {"L*": 75, "a*": 0, "b*": 2, "C*": 2}, "sunlight_absorbed_by_an_opaque_piece_percent": 42, "daylight_through_a_10_nm_film_percent": 39, "width_of_hyperbolic_range_eV": 0.0, "absorption_of_a_small_sphere_in_water_um2_per_um3": {"400 to 700 nm": 30, "700 to 1350 nm": 7.9}, "mean_interband_ε2_from_800_to_2500_nm": 26}, "structure": {"origin_choice": 2, "cell": {"a": 4.342, "c": 7.353}, "sites": [["Sr", "2c", 0.25, 0.25, 0.3067], ["Ni", "2a", 0.75, 0.25, 0], ["Ga", "2c", 0.25, 0.25, 0.8552]], "relaxed_in": "r²SCAN", "starting_structure": "a calculated one from the Alexandria database"}, "ground_state": {"method": "r²SCAN", "program": "dft", "energy_above_hull_meV_per_atom": 36, "magnetic_order": "none"}, "notes_on_the_results": {"notes": ["The free electrons' plasma energy is 3.85 eV (4.3 across c and 2.9 along c). The plasmon is given for light polarised across c, where the crystal conducts best. That polarisation's ε₁ first rises through zero at 3.85 eV, but with an ε₂ of 4.2 that is too damped to count as a plasmon. With such a loss a zero counts only if its width is under a fifth of its energy, and this one's width is 1.74 eV. The lowest zero that is sharp, or has little loss, is the plasmon at 11.48 eV.", "Up to 8 eV, the mean ε₂ of the transitions between bands has local peaks of 41 at 0.9 eV, 7.4 at 4.2 eV and 4.7 at 6.4 eV. For light polarised across c, the ε₂ of the transitions between bands is already over 1 at 0.3 eV, the lowest energy that is looked at, so no onset is given. A clear window, in which it stays under 1 just above the plasmon, is looked for only where the plasmon lies under 5 eV.", "Between 0.5 and 5 eV, a small sphere of it in water absorbs with its most prominent peak at 4.60 eV, where its cross-section for each volume is 106 μm² per μm³ and ε is −3.3 + 4.1i for the polarisation that absorbs most. The sphere's plasmon needs ε₁ near −3.5 and a small ε₂.", "From 2.40 eV to 3.84 eV, ε₁ is negative for one polarisation and positive for another, and that is the widest of several such stretches. But to count as hyperbolic it has to be larger in size than ε₂ in both, and no such range is 0.05 eV wide. Within that stretch it comes nearest at 3.20 eV, where ε is −2.6 + 4.9i across c and 3.5 + 6.6i along c."]}, "run_times": {"this_property": ["r²SCAN single point with independent-particle optics (6 atoms, 392 k-points, 196-point k-mesh for the optics, 104 bands, k·p interpolation between the k-points): 58 s on 4 vCPUs (AMD EPYC)."]}}